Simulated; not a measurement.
{"property": "migration barrier of a dopant or an impurity", "host": "Ge", "host_structure": "diamond-cubic", "guest": "K", "defect": "interstitial K", "charge": 1, "unpaired_electrons": 0, "choice_of_charge": "Only this charge was tried. It needn't be the stable one at a given Fermi level.", "definition": "The highest point of the lowest path that was found on which the guest can travel without end in at least one direction, counted from the defect's lowest form (a form is a relaxed local minimum), at a fixed charge and spin. As for diffusion in equilibrium, the path needn't pass through that form, though a guest that starts there has to get out of it first. The guest may take a host atom's site while that atom stays beside it (within 3.3 Å for the lowest form, unless the path has a lower one, and about 4.7 Å on the way, or 0.3 Å more in the larger cell). It leaves out the energy to form the defect, and any trapping at others.", "method": "Plane-wave PAW DFT in our DFT code, on the host's r²SCAN lattice, with the supercell fixed and all atoms free. Forms were relaxed from many starts and joined by climbing-image elastic bands, in r²SCAN at 420 eV, in 64 sites with 2×2×2 k-points. The search then went on from its low forms and hops in 216 sites with one mean-value k-point. In all it took 50 relaxations and 41 bands in r²SCAN. r²SCAN's barrier is from single points on the deciding structures, at 520 eV with 2×2×2 k-points. HSE06's adds to each of those the change from r²SCAN to HSE06 in the 64-site cell, where both relaxed the forms and the bands. HSE06 had no search of its own. The barrier has no spin polarisation. Single points at 420 eV, with the searches' k-points, then tested the lowest form and the highest saddle against r²SCAN's triplet and, if that lay under 2.5 eV above, against a start with opposite spins. Warnings about magnetism can come from those. A charged cell has a uniform background, and no correction, which would nearly cancel in a barrier. There is no zero-point, thermal, spin–orbit or added dispersion term.", "known_errors": "Against measured barriers of interstitials, r²SCAN missed 13 in covalent semiconductors, mostly silicon, by 0.11 eV on average (at worst 0.75 too low); 5 of H, Li and He in TiO₂, SnO₂ and In₂O₃ by 0.42 eV on average (at worst 1.15 too low); and 10 loosely measured ones, most in nitrides, by 0.43 eV on average (at worst 1.15 too low). HSE06 did about as well. None was of a halogen or in HfO₂, ZrO₂ or Al₂O₃, and a measured barrier can include trapping or be along a harder direction. The search can miss a lower form or path. A second one, with other random starts and twice the effort, moved 3 of 97 barriers by over 0.1 eV. VASP, on the same structures, came within 0.02 eV of 18 r²SCAN barriers of closed-shell defects in hosts with a gap, on average, and 0.11 at worst.", "migration_barrier_eV": {"r2SCAN": 1.36, "HSE06": 1.41}, "r2SCAN_barrier_is_for_travel": "in all three dimensions", "directions": {"about": "These are r²SCAN's as relaxed, and those by extent count from form A. Directions and planes are in the conventional cell, and stand for their equivalents, which together may span more dimensions than one path does. All but the lowest had a lighter search, and so are upper bounds.", "r2SCAN_barriers_by_extent_of_travel_eV": {"in all three dimensions": 1.36}}, "path": {"about": "Structures and energies here are r²SCAN's as relaxed, before the final single points, and energies count from form A. A letter stands for all of a form's copies by symmetry, and a hop may be taken either way. Up to five of the lowest forms are listed, with those on the path. Other atoms than those named may lie well off their sites.", "forms": {"A": {"r2SCAN_energy_eV": 0.0, "is": "K between the sites. Nearest to the guest are 4 Ge at 2.69 to 2.70 Å and 6 Ge at 2.95 Å."}, "B": {"r2SCAN_energy_eV": 1.34, "is": "K between the sites, with a displaced Ge atom 2.9 Å from it. Nearest to the guest are 3 Ge at 2.78 to 2.93 Å and 4 Ge at 3.16 to 3.45 Å."}}, "hops": [{"hop": 1, "between": ["A", "A"], "largest_moves": "K by 2.5 Å", "r2SCAN_energies_along_it_eV": [0.0, 0.51, 1.36, 0.92, 0.2, 0.01], "is_the_highest": true}], "a_sequence_of_hops_that_repeats": [1], "at_the_highest_saddle": "Nearest to the guest are 6 Ge at 2.67 to 2.68 Å."}, "r2SCAN_as_relaxed_by_sites_in_the_supercell_eV": {"64": 1.43, "216": 1.36, "64, for the larger cell's form and saddle": 1.44}, "structures": {"about": "The cells are the host's r²SCAN ones. The atoms are those within 4.5 Å of the guest, in Å from it, as r²SCAN relaxed them. The saddle needn't lie beside the lowest form.", "space_group": "Fd-3m (227)", "conventional_cell_ang": [[5.675, 0.0, 0.0], [0.0, 5.675, 0.0], [0.0, 0.0, 5.675]], "supercell_ang": [[0.0, -17.025, 0.0], [-17.025, 0.0, 0.0], [0.0, 0.0, -17.025]], "lowest_form": ["K 0.00 0.00 0.00", "Ge 1.56 1.55 1.56", "Ge 1.56 -1.56 -1.55", "Ge -1.55 -1.56 1.56", "Ge -1.56 1.56 -1.56", "Ge -2.95 0.00 0.00", "Ge 0.00 0.00 -2.95", "Ge 0.00 2.95 0.00", "Ge 2.95 0.00 0.00", "Ge 0.00 -2.95 0.00", "Ge 0.00 0.00 2.95"], "highest_saddle": ["K 0.00 0.00 0.00", "Ge 2.39 -0.86 -0.85", "Ge 0.85 0.86 -2.39", "Ge -0.85 -0.86 2.39", "Ge -2.39 0.86 0.85", "Ge -0.86 2.39 -0.86", "Ge 0.86 -2.39 0.86", "Ge 2.07 2.07 2.07", "Ge -2.07 -2.07 -2.07", "Ge 0.67 0.67 3.58", "Ge -3.58 -0.67 -0.67", "Ge 3.58 0.67 0.67", "Ge -0.67 -0.67 -3.58", "Ge 0.67 3.58 0.67", "Ge -0.67 -3.58 -0.67"]}, "warnings_in_any_run_including_those_set_aside": {"cutoff_below_recommended": "The cutoff of 420 eV is below the recommended 500 eV.", "barrier_in_doubt": "The path is highest at an end point, so it has no barrier, to the accuracy of force_tolerance.", "neb_end_point": "The first end point is at least 1.343 eV higher than another geometry on the same side of the energy maximum, so the barrier from this end point is underestimated.", "lost_moment": "An atom or the cell lost its initial magnetic moment."}, "run_times": ["a first look at one charge, with several r²SCAN relaxations side by side, in our DFT code (65 atoms): 359 s on 16 vCPUs (AMD EPYC).", "a stretch of the search, which is many r²SCAN relaxations and elastic bands, in our DFT code, 3 runs (65 atoms): 4,603 to 6,405 s each on 16 vCPUs (AMD EPYC).", "r²SCAN single point, in our DFT code, 2 runs (65 atoms): 65 to 74 s each on 16 vCPUs (AMD EPYC).", "a stretch of the search, which is many r²SCAN relaxations and elastic bands, in our DFT code (217 atoms): 6,790 s on 32 vCPUs (AMD EPYC).", "r²SCAN single point, at the higher cutoff and on the finer mesh, in our DFT code, 2 runs (217 atoms): 564 to 587 s each on 16 vCPUs (AMD EPYC).", "relaxations in r²SCAN and then in HSE06, in our DFT code (65 atoms): 348 s on 16 vCPUs (AMD EPYC).", "elastic bands in r²SCAN and then in HSE06, with their ends' relaxations, in our DFT code (65 atoms): 1,268 s on 16 vCPUs (AMD EPYC).", "HSE06 single point, in our DFT code (65 atoms): 246 s on 16 vCPUs (AMD EPYC).", "r²SCAN single points that test a closed shell against spin-polarised states, in our DFT code (217 atoms): 677 s on 32 vCPUs (AMD EPYC).", "r²SCAN and HSE06 single points that test a closed shell against spin-polarised states, in our DFT code, 2 runs (65 atoms): 1,591 to 1,784 s each on 16 vCPUs (AMD EPYC)."]}